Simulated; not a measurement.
{"formula": "Mg2VSbO6", "space_group": "R3", "property": "Mössbauer parameters", "of": {"nucleus": "121Sb"}, "method": {"name": "r²SCAN", "program": "dft", "known_error": "In our tests its isomer shifts missed 16 measured ones by 0.5 mm/s on average, and its quadrupole couplings missed 83 measured ones of various elements, three of them Sb's, by 10% in the median."}, "notes": ["The parameters are for atoms at rest. Velocities are for the γ ray of 37.13 keV. The coupling is eQVzz, for the ground level's tabulated quadrupole moment Q of −543 mb (Stone, IAEA, INDC(NDS)-0833, 2021).", "The hyperfine field rests on the calculated magnetic order, leaves out its orbital and dipolar parts, and isn't given as a value. At Sb in Pd₂MnSb it was 15% too large (Phys. Rev. C 13, OSTI 7362589).", "The isomer shift is against InSb, from the density at the nucleus by a straight line that is fitted to the measured shifts of 16 sites. In our tests that line put InSb itself at +0.47 mm/s, and not at zero. How well it ranks similar crystals hasn't been tested.", "Spin–orbit coupling is left out, which can move the gradients at and beside Sb. In our tests it moved some heavy elements' by next to nothing, and Bi's in Bi₂Se₃ by over half.", "The gradients are those of the magnetic state, whose order, uneven filling of the orbitals or slight distortion can give a site a gradient or an asymmetry that the structure's symmetry forbids.", "The remaining notes are on the crystal's structure and ground state.", "r²SCAN can choose the wrong magnetic order, or give one to a crystal that really has none."], "caution": "The crystal's structure or ground state is in some doubt; see the notes after the results.", "values": {"sites": {"Sb": {"isomer_shift_mm_per_s": 7.64, "quadrupole_coupling_mm_per_s": -0.12, "Vzz_1e21_V_per_m2": 0.28, "asymmetry": 0.08, "Vzz_axis": "along c", "contact_hyperfine_field_T": null}}}, "structure": {"cell": {"a": 5.144, "c": 13.796}, "sites": [["Mg", "3a", 0, 0, 0], ["Mg", "3a", 0, 0, 0.4993], ["V", "3a", 0, 0, 0.209], ["Sb", "3a", 0, 0, 0.7066], ["O", "9b", 0.0401, 0.3523, 0.7761], ["O", "9b", 0.0418, 0.6838, 0.278]], "relaxed_in": "r²SCAN", "starting_structure": "a calculated one from the Alexandria database"}, "ground_state": {"method": "r²SCAN", "program": "dft", "energy_above_hull_meV_per_atom": 85, "magnetic_order": "antiferromagnetic"}, "notes_on_the_results": {"notes": ["At Sb the calculation gives a contact hyperfine field of size 16.2 T.", "By Löwdin's projections, Sb's valence shell holds 1.02 s and 1.84 p electrons, of which the p orbital along the axis of Vzz holds 0.62 electrons, and the two across it 0.61 each on average. These counts move charge from anions to cations, so they compare only between sites with like neighbours, and to about 0.03 electron. In our tests an imbalance of under 0.2 electron followed the gradient poorly. In a few test crystals an s electron was worth about −19 mm/s of shift, and a p electron +1.", "The remaining notes are on the crystal's structure and ground state.", "Without a U, the gap in r²SCAN of a compound with moments on an open d shell can be several times too narrow."]}, "run_times": {"this_property": ["r²SCAN single point with electric field gradients (20 atoms, 216 k-points, spin-polarised): 47 s on 16 vCPUs (AMD EPYC).", "r²SCAN single point (20 atoms, 216 k-points, spin-polarised): 58 s on 16 vCPUs (AMD EPYC).", "Together these used 28 vCPU-minutes."]}}